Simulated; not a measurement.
{"step": "Al(CH3CH(CH2)CH3)2(acac)* → Al(CH3CH(CH2)CH3)(acac)* + CH3CH(CH2)CH3*", "abbreviations": {"CH3CH(CH2)CH3": "isobutyl, C4H9", "acac": "acetylacetonate, C5H7O2"}, "face": "IrAl(110)", "about": "Part of a network of reactions for the thermal atomic layer deposition of IrAl on itself. The slab was cut from the crystal at rev-vdW-DF2's lattice (a = 3.006 Å), and is 6.5 Å thick, with its lowest 50% of atoms held and Al and Ir outermost. In rev-vdW-DF2 it had the lowest surface energy, by only 1 to 3%, of 8 endings of 5 low-index faces that aren't polar, each in its smallest cell, at chemical potentials midway between those of the film's equilibria with its two neighbouring solids. In rev-vdW-DF2's tests of this slab with Cl, CO and an adatom, a finer k-mesh than the energies' moved an energy of adsorption by up to 0.04 eV (2.2%), a wider cell (where the site was the same) by 0.02 eV (1.0%), and more held layers by 0.08 eV (4.1%), where the percentages are of those energies' mean size.", "method": "Plane-wave PAW DFT in our DFT code. rev-vdW-DF2 made the structures and vibrations, from starts that learned potentials proposed, and r²SCAN+rVV10, optB88-vdW and RPBE are single points on those structures. optB88-vdW is close kin to rev-vdW-DF2, so their agreement shows little, and RPBE has no dispersion, so it binds large fragments too weakly. A star marks what is adsorbed. Each fragment is alone in its cell on a clean face, where a film that grows is crowded and rough. Energies are electronic, with no zero-point energy unless they say so. The slab is Al56Ir56, with its lowest 56 atoms held, in a cell of 1.79 nm² by 27.5 Å, with a dipole correction. Its k-mesh is 2×2 shifted for structures and 2×2 shifted for energies, which are extrapolated from a Gaussian smearing of 0.2 eV. Each energy had a search for lower electronic states. rev-vdW-DF2's also tested for a magnet, and the other methods have spin only where it found one. Wavenumbers are with the slab held still, so by the reduced mass the stretch of a bond to one of its atoms is too low, by up to about half where that atom is much the lighter. Reactants and products are each at their lowest found, and apart, from runs that aren't among those timed here. Free molecules and solids were relaxed in rev-vdW-DF2 too, in cells and meshes of their own, and each method has one cutoff for them and the slab. Atoms count as bonded within 1.22 times the sum of their covalent radii plus 0.1 Å, and hollows of different stacking aren't told apart.", "search": "The learned potential PET-MAD began 18 scans and 40 guesses with the bonds half made, and refined the lowest, which it also tried at 24 other places. Another learned potential climbed from 32 copies of the lowest tops. DFT tried 2 of the lowest paths, and a lower one may exist. Moves between sites and conformers are taken to be faster than the step. One calculator jumped between all these structures, which is the likely cause of any warning on its trajectory's energy.", "known_errors": ["Against 15 barriers of small molecules on Ru, Rh, Ir and NiAl, derived from measurements (three are those of functionals that match molecular beams, one of them RPBE), the mean absolute error was 0.41 eV (46% of the mean size) in rev-vdW-DF2, 0.50 (55%) in r²SCAN+rVV10, 0.35 (39%) in optB88-vdW and 0.16 (18%) in RPBE. On average rev-vdW-DF2 put the 7 from the gas 0.56 eV (77%) too low, the 5 splittings on the surface 0.29 eV (31%) too low and the 3 recombinations 0.28 eV (22%) too high. In rev-vdW-DF2, 29 differences between them of over 0.2 eV (0.87 on average) were 58% off, and 86% had the right sign. So rev-vdW-DF2 missed our pass mark (0.2 eV and 25%, with differences under 50% off and 85% right in sign). RPBE met it. Trends between faces are barely tested. No measured case had a halogen, a precursor or a large ligand, or was on Mo or a silicide.", "In all 26 whole reactions that were checked against tabulated enthalpies (of metal halides, carbonyls and RuO₄), all four methods put the way from the gaseous precursor to the film too far uphill, by a mean 1.6 to 1.9 eV a molecule (47% to 57% of the mean size). Their spread doesn't show this error, and how it's shared among the steps is unknown.", "A random 162 steps were searched again on PET-MAD alone, about three times as hard and from another seed. In rev-vdW-DF2 its top was over 0.1 eV lower (about 14% of a typical barrier) in 24, and that much higher in 11. Only 10 of the lower ones were converged saddles that lead to the products, and those were at most 0.5 eV lower.", "As a test of the program alone, VASP made r²SCAN+rVV10 single points on the same structures for 1099 steps of smaller fragments without spin. Its barriers differed from our DFT code's by a mean 0.004 eV (0.6% of their mean size), and by at most 0.03."], "outcome": "The top is a saddle that was converged on DFT's forces, with a negative curvature along its mode. DFT relaxations from its two sides gave the structures before and after it. Those could stop at 0.05 eV/Å, so either may be a shelf and no true minimum. It's the highest point of a path of several stages, not all of which DFT followed. The reactants are still whole on both sides of this saddle, so it only changes how they're bound. ", "top_above_the_reactants_eV": {"rev-vdW-DF2": 0.39, "r²SCAN+rVV10": 0.25, "optB88-vdW": 0.47, "RPBE": 0.69, "range": "0.44 eV, 98% of their mean size (0.22 eV without RPBE)"}, "top_above_the_free_molecule_eV": {"rev-vdW-DF2": -1.56, "r²SCAN+rVV10": -2.03, "optB88-vdW": -1.51, "RPBE": 1.48, "range": "3.51 eV, 213% of their mean size (0.52 eV without RPBE)", "signs": "differ, but only by RPBE's"}, "reaction_energy_eV": {"rev-vdW-DF2": -1.04, "r²SCAN+rVV10": -1.14, "optB88-vdW": -0.92, "RPBE": -1.01, "range": "0.22 eV, 21% of their mean size (0.22 eV without RPBE)", "signs": "agree"}, "rates": {"about": "By transition-state theory, at kT/h over the highest in free energy of the top and the two sides, with no tunnelling, diffusion or count of equivalent paths. Where two fragments meet, a constant is per site, and is to be multiplied by both coverages. The adsorbate's atoms vibrate harmonically on a rigid slab, with imaginary modes and those under 50 cm⁻¹ raised to that, which understates the entropy of what is loosely bound.", "°C": [200, 300, 400], "forward": {"rev-vdW-DF2_zero_point_change_to_the_top_eV": 0.04, "rev-vdW-DF2_prefactor_over_the_top_at_300_°C_per_s": "6.3e+11", "log10_rate_constant_per_s": {"rev-vdW-DF2": [7.3, 8.1, 8.6], "r²SCAN+rVV10": [8.7, 9.2, 9.6], "optB88-vdW": [6.4, 7.3, 8.0], "RPBE": [4.0, 5.4, 6.3], "range": [4.7, 3.8, 3.3], "range_without_RPBE": [2.3, 1.9, 1.6]}}, "backward": {"rev-vdW-DF2_zero_point_change_to_the_top_eV": 0.02, "rev-vdW-DF2_prefactor_over_the_top_at_300_°C_per_s": "3.8e+11", "log10_rate_constant_per_s": {"rev-vdW-DF2": [-3.8, -1.1, 0.8], "r²SCAN+rVV10": [-3.4, -0.8, 1.0], "optB88-vdW": [-3.5, -0.9, 1.0], "RPBE": [-6.8, -3.6, -1.3], "range": [3.4, 2.8, 2.3], "range_without_RPBE": [0.4, 0.3, 0.2]}}, "from_the_gas": {"about": "Of an ideal gas that is trapped at every collision, and then either leaves or takes this step, on 15 sites a nm².", "collisions_per_site_and_s_at_10_Pa": [5200.0, 4700.0, 4400.0], "log10_chance_per_collision": {"rev-vdW-DF2": [0.0, 0.0, 0.0], "r²SCAN+rVV10": [0.0, 0.0, 0.0], "optB88-vdW": [0.0, 0.0, 0.0], "RPBE": [-26.0, -23.3, -21.3], "range": [26.0, 23.3, 21.3], "range_without_RPBE": [0.0, 0.0, 0.0]}}}, "in_rev-vdW-DF2": {"apart": {"Al(CH3CH(CH2)CH3)2(acac)*": "H to 1 Ir; C to 1 Ir (×2); O to 1 Al (×2); C to 1 Al and 1 Ir", "Al(CH3CH(CH2)CH3)(acac)*": "Al to 2 Al and 1 Ir; C to 1 Ir (×3); O to 1 Al (×2)", "CH3CH(CH2)CH3*": "C to 1 Ir"}, "along_the_path": {"before": {"eV_against_the_top_on_the_structures_mesh": -0.29, "parting_Al1–C2_Å": 1.97, "bonded": "C to 1 Ir (×3); O to 1 Al (×2)"}, "top": {"eV_against_the_top_on_the_structures_mesh": 0.0, "parting_Al1–C2_Å": 2.12, "bonded": "Al to 2 Al and 1 Ir; C to 1 Ir (×3); O to 1 Al (×2)"}, "after": {"eV_against_the_top_on_the_structures_mesh": -0.21, "parting_Al1–C2_Å": 2.7, "bonded": "Al to 2 Al and 1 Ir; C to 1 Al and 1 Ir; H to 1 Al; C to 1 Ir (×3); O to 1 Al (×2)"}}, "at_the_top": {"bonds_to_the_slab_Å": {"Al1–Ir(s)": [2.87], "Al1–Al(s)": [2.94, 3.16], "C32–Ir(s)": [2.18], "O33–Al(s)": [1.84], "C34–Ir(s)": [2.22], "C36–Ir(s)": [2.19], "O41–Al(s)": [1.97]}, "own_bonds_Å": {"Al1–C2": 2.12, "C2–C5": 1.57, "C5–C7": 1.54, "C5–C11": 1.52, "Al1–C15": 1.99, "C15–C18": 1.54, "C18–C20": 1.53, "C18–C24": 1.53, "C28–C32": 1.52, "Al1–O33": 1.85, "C32–O33": 1.47, "C32–C34": 1.5, "C34–C36": 1.44, "C36–C37": 1.51, "Al1–O41": 1.85, "C36–O41": 1.44}, "bader_charge_e": -0.97, "bader_charges_e": {"Al1": 2.38, "C2": -0.61, "C5": 0.07, "C7": 0.02, "C11": -0.01, "C15": -0.64, "C18": 0.09, "C20": 0.02, "C24": 0.03, "C28": 0.04, "C32": 0.3, "O33": -1.42, "C34": -0.1, "C36": 0.34, "C37": 0.04, "O41": -1.4}, "work_function_eV": {"clean": 5.18, "with_it": 4.47}, "d_band_centre_of_the_bonded_atoms_when_clean_eV": -1.7, "largest_move_of_a_slab_atom_Å": 0.31, "wavenumbers_cm-1": "68i 42 49 59 68 98 114 122 134 142 167 186 202 204 217 233 238 248 254 267 274 282 298 301 310 327 344 349 377 387 397 404 418 420 463 493 523 534 550 564 590 628 681 704 756 759 769 808 887 898 901 909 932 934 939 940 976 993 1001 1008 1016 1037 1040 1058 1104 1125 1148 1148 1155 1161 1173 1193 1232 1275 1295 1299 1301 1309 1345 1349 1352 1361 1365 1366 1381 1384 1403 1413 1418 1422 1423 1426 1436 1438 1441 1445 1451 1458 2554 2861 2871 2891 2905 2909 2913 2921 2924 2927 2929 2947 2969 2972 2982 2985 2989 2996 3002 3003 3004 3005 3010 3027 3036", "structure_Å": "Al1 0.00 0.00 2.48; C2 -0.65 2.01 2.35; H3 -1.52 1.60 2.91; H4 -1.17 2.80 1.79; C5 0.31 2.75 3.34; H6 0.33 2.15 4.27; C7 -0.28 4.12 3.68; H8 -1.33 4.04 4.01; H9 0.30 4.61 4.48; H10 -0.27 4.79 2.80; C11 1.76 2.88 2.90; H12 1.82 3.35 1.87; H13 2.33 3.57 3.55; H14 2.29 1.92 2.86; C15 -0.38 -0.35 4.41; H16 -0.79 0.55 4.92; H17 -1.24 -1.05 4.37; C18 0.71 -0.95 5.31; H19 1.21 -1.78 4.77; C20 1.79 0.09 5.65; H21 1.34 0.93 6.22; H22 2.59 -0.34 6.27; H23 2.25 0.52 4.75; C24 0.13 -1.53 6.60; H25 0.91 -1.97 7.24; H26 -0.61 -2.32 6.38; H27 -0.39 -0.74 7.17; C28 -0.70 -3.64 2.98; H29 -0.31 -4.67 3.03; H30 -1.78 -3.70 2.82; H31 -0.50 -3.14 3.94; C32 -0.04 -2.90 1.82; O33 -0.61 -1.56 1.69; C34 1.45 -2.76 1.97; H35 1.91 -3.64 2.43; C36 2.28 -1.59 2.00; C37 3.56 -1.65 2.81; H38 4.01 -2.65 2.79; H39 4.29 -0.92 2.43; H40 3.33 -1.39 3.86; O41 1.77 -0.25 2.00; Al(s) 2.12 0.36 0.17; Al(s) -0.49 -1.27 -0.12; Ir(s) -0.33 1.30 -0.06; Ir(s) -0.23 -3.92 -0.10; Ir(s) 2.29 -2.36 -0.05"}}, "notes": ["Whatever has over nine atoms other than H is in a wider cell than the rest. Each energy is taken against its own cell's clean slab.", "In RPBE the reactant lies above the free molecule at this structure, so that method's rates here mean little.", "No barrier was sought between the gas and its adsorbed state."], "run_times": ["a search for a fragment's poses with the learned potential PET-MAD (153 atoms): 1,328 s on 16 vCPUs (AMD EPYC).", "a search for a step's saddles with the learned potential PET-MAD (153 atoms): 3,242 s on 16 vCPUs (AMD EPYC).", "rev-vdW-DF2 search for a saddle and its ends in our DFT code, with the learned potential PET-MAD choosing the steps, 2 runs (153 atoms): 811 to 1,091 s each on 16 vCPUs (AMD EPYC).", "rev-vdW-DF2 relaxation of a slab in our DFT code (112 atoms): 81 s on 16 vCPUs (AMD EPYC).", "rev-vdW-DF2 single point on a slab in our DFT code, with a search for lower electronic states, 3 runs (112 to 153 atoms): 55 to 534 s each on 16 vCPUs (AMD EPYC).", "r²SCAN+rVV10 single point on a slab in our DFT code, with a search for lower electronic states, 2 runs (112 to 153 atoms): 181 to 202 s each on 16 vCPUs (AMD EPYC).", "optB88-vdW single point on a slab in our DFT code, with a search for lower electronic states, 2 runs (112 to 153 atoms): 71 to 88 s each on 16 vCPUs (AMD EPYC).", "RPBE single point on a slab in our DFT code, with a search for lower electronic states, 2 runs (112 to 153 atoms): 48 to 65 s each on 16 vCPUs (AMD EPYC, Intel Xeon).", "searches for saddles and their ends with a learned potential, and not DFT (153 atoms): 15 s on one shared H100.", "rev-vdW-DF2 force constants of an adsorbate by finite differences in our DFT code, 7 runs (153 atoms): 1,087 to 4,761 s each on 16 vCPUs (AMD EPYC, Intel Xeon)."]}